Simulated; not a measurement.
{"formula": "GeSi", "space_group": "P2_1", "property": "electric field gradients and quadrupole couplings", "method": {"name": "r²SCAN", "program": "dft", "known_error": "In our tests on 74 crystals, 83 quadrupole couplings of various elements lay typically 10% from the measured ones, and within 25% four times in five, though small ones can be far off."}, "notes": ["The gradients are for atoms at rest. Vzz is the tensor's principal value of largest size. A coupling is the size of eQVzz/h, for the isotope's tabulated quadrupole moment Q (Stone, IAEA, INDC(NDS)-0833, 2021). A site's number counts its element's sites in the structure's order."], "structure": {"cell": {"a": 11.099, "b": 5.55, "c": 11.099, "beta": 90}, "sites": [["Ge", "2a", 0.0009, 0, 0.3764], ["Ge", "2a", 0.123, 0.2595, 0.9978], ["Ge", "2a", 0.1269, 0.7593, 0.7498], ["Ge", "2a", 0.247, 0.0003, 0.1262], ["Ge", "2a", 0.249, 0.5078, 0.3783], ["Ge", "2a", 0.3731, 0.7491, 0.9979], ["Ge", "2a", 0.3768, 0.2493, 0.2538], ["Ge", "2a", 0.4971, 0.0082, 0.8716], ["Si", "2a", 0.0008, 0.5077, 0.1264], ["Si", "2a", 0.1231, 0.7494, 0.2501], ["Si", "2a", 0.1268, 0.2496, 0.5016], ["Si", "2a", 0.2507, 0.5009, 0.8715], ["Si", "2a", 0.2526, 0.008, 0.6234], ["Si", "2a", 0.373, 0.2592, 0.7459], ["Si", "2a", 0.3769, 0.759, 0.5017], ["Si", "2a", 0.4972, 0.5012, 0.6216]], "relaxed_in": "r²SCAN", "starting_structure": "a calculated one from the Alexandria database"}, "values": {"sites": {"Ge1": {"Vzz_1e21_V_per_m2": 2.44, "asymmetry": 0.27, "Vzz_axis": "towards a neighbouring Ge", "isotope": "73Ge", "quadrupole_coupling_size_MHz": 11.5, "highest_NQR_line_MHz": 1.91}, "Ge2": {"Vzz_1e21_V_per_m2": 2.15, "asymmetry": 0.22, "Vzz_axis": "towards a neighbouring Ge", "isotope": "73Ge", "quadrupole_coupling_size_MHz": 10.2, "highest_NQR_line_MHz": 1.7}, "Ge3": {"Vzz_1e21_V_per_m2": 2.21, "asymmetry": 0.31, "Vzz_axis": "towards a neighbouring Ge", "isotope": "73Ge", "quadrupole_coupling_size_MHz": 10.5, "highest_NQR_line_MHz": 1.73}, "Ge4": {"Vzz_1e21_V_per_m2": -2.34, "asymmetry": 0.27, "Vzz_axis": "towards a neighbouring Si", "isotope": "73Ge", "quadrupole_coupling_size_MHz": 11.1, "highest_NQR_line_MHz": 1.84}, "Ge5": {"Vzz_1e21_V_per_m2": 1.78, "asymmetry": 0.37, "Vzz_axis": "towards a neighbouring Ge", "isotope": "73Ge", "quadrupole_coupling_size_MHz": 8.42, "highest_NQR_line_MHz": 1.39}, "Ge6": {"Vzz_1e21_V_per_m2": -2.11, "asymmetry": 0.27, "Vzz_axis": "towards a neighbouring Si", "isotope": "73Ge", "quadrupole_coupling_size_MHz": 10.0, "highest_NQR_line_MHz": 1.66}, "Ge7": {"Vzz_1e21_V_per_m2": -1.98, "asymmetry": 0.24, "Vzz_axis": "towards a neighbouring Si", "isotope": "73Ge", "quadrupole_coupling_size_MHz": 9.37, "highest_NQR_line_MHz": 1.55}, "Ge8": {"Vzz_1e21_V_per_m2": -1.58, "asymmetry": 0.25, "Vzz_axis": "towards a neighbouring Si", "isotope": "73Ge", "quadrupole_coupling_size_MHz": 7.49, "highest_NQR_line_MHz": 1.24}, "Si1": {"Vzz_1e21_V_per_m2": -0.94, "asymmetry": 0.2}, "Si2": {"Vzz_1e21_V_per_m2": -0.86, "asymmetry": 0.29}, "Si3": {"Vzz_1e21_V_per_m2": -0.82, "asymmetry": 0.21}, "Si4": {"Vzz_1e21_V_per_m2": -0.72, "asymmetry": 0.25}, "Si5": {"Vzz_1e21_V_per_m2": 0.88, "asymmetry": 0.23}, "Si6": {"Vzz_1e21_V_per_m2": 0.82, "asymmetry": 0.19}, "Si7": {"Vzz_1e21_V_per_m2": 0.83, "asymmetry": 0.27}, "Si8": {"Vzz_1e21_V_per_m2": 0.66, "asymmetry": 0.17}}}, "ground_state": {"method": "r²SCAN", "program": "dft", "energy_above_hull_meV_per_atom": 8, "magnetic_order": "none"}, "notes_on_the_results": {"notes": ["By Löwdin's projections, Ge1's p orbital along the axis of Vzz holds 0.91 electrons, and the two across it 0.94 each on average; Ge3's p orbital along the axis of Vzz holds 0.91 electrons, and the two across it 0.93 each on average; Ge4's p orbital along the axis of Vzz holds 0.92 electrons, and the two across it 0.90 each on average. These counts move charge from anions to cations, so they compare only between sites with like neighbours, and to about 0.03 electron. In our tests an imbalance of under 0.2 electron followed the gradient poorly.", "The remaining notes are on the crystal's structure and ground state.", "At its size, the gap in r²SCAN is typically 20 to 40% too narrow, by our tests, and can be under half the real one."]}, "run_times": {"this_property": ["r²SCAN single point with electric field gradients (32 atoms, 72 k-points): 27 s on 16 vCPUs (AMD EPYC).", "r²SCAN single point (32 atoms, 72 k-points): 50 s on 16 vCPUs (AMD EPYC).", "Together these used 21 vCPU-minutes."]}}